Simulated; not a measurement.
{"formula": "TbWN3", "space_group": "P2_1/m", "property": "band gap", "method": {"name": "HSE06, without phonons or spin–orbit coupling, but for the values that name the coupling", "program": "our DFT code", "known_error": "In our tests on six semiconductors with 4f electrons in the core, HSE06's gap was narrower than the measured one, mostly an edge of absorption, by 0.35 eV on average and by up to 0.6."}, "notes": ["HSE06's band edges were sought on its k-mesh, at points where the ground state's bands lie at or near their edges, and where its own levels pointed to a narrower gap. So a place that symmetry doesn't fix is usually taken from those bands, and is only rough.", "Real 4f levels can lie within the gap, and absorb light below it.", "Coordinates of k are in the reciprocal axes of the conventional cell.", "The remaining notes are on the crystal's structure and ground state.", "Tb is calculated as trivalent, with its 4f electrons held in the core, so their moment and levels are left out. Its PAW file is pslibrary's, regenerated with an added f projector that was set by agreement with VASP.", "The ground state's values with spin–orbit coupling are our DFT code's without it, plus the changes that VASP finds in r²SCAN, since our DFT code can't add it with our PAW files that hold 4f electrons in the core."], "caution": "The crystal's structure or ground state is in some doubt; see the notes after the results.", "structure": {"cell": {"a": 5.601, "b": 3.689, "c": 8.029, "beta": 109.98}, "sites": [["Tb", "2e", 0.2212, 0.25, 0.1821], ["W", "2e", 0.1578, 0.25, 0.6735], ["N", "2e", 0.0753, 0.25, 0.8782], ["N", "2e", 0.4961, 0.25, 0.7325], ["N", "2e", 0.9879, 0.25, 0.3903]], "relaxed_in": "r²SCAN", "starting_structure": "a calculated one from the Open Quantum Materials Database"}, "values": {"band_gap_eV": 2.77, "gap_type": "indirect", "valence_top_at": "near k = (0.42, 0.28, −0.48)", "conduction_bottom_at": "Γ", "least_direct_gap_eV": 2.83, "least_direct_gap_at": "Γ", "band_gap_with_spin_orbit_eV": 2.75, "least_direct_gap_with_spin_orbit_eV": 2.81}, "ground_state": {"method": "r²SCAN", "program": "our DFT code", "energy_above_hull_meV_per_atom": 6, "band_gap_eV": 2.05, "band_gap_with_spin_orbit_eV": 2.03, "magnetic_order_without_4f_moments": "none"}, "notes_on_the_results": {"notes": ["The gap with spin–orbit coupling is HSE06's, less the 0.02 eV that the coupling takes from the gap in VASP's r²SCAN on this structure. That is only an estimate. The least direct gap with it is estimated in the same way. The coupling can't be added in our DFT code, since our PAW files with 4f electrons in the core are only scalar-relativistic.", "The remaining notes are on the crystal's structure and ground state.", "The crystal lies 6 meV per atom above another structure of this formula, one built by analogy with a form of YWN₃, in space group C2/c."]}, "run_times": {"this_property": ["Our DFT code, HSE06 single point with band energies (10 atoms, 60 k-points, bands at 6 k-points): 94 s on 16 vCPUs (Intel Xeon)."]}}